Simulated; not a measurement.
{"formula": "Cu2CoF9", "space_group": "C2/m", "property": "band gap and magnetic moments under pressure", "method": {"name": "r²SCAN+U (U = 2.3 eV on Co), from cells of slightly less and more volume with the shape and atoms relaxed, at 0 K", "program": "dft", "known_error": "In our tests of r²SCAN on nine mostly stiff crystals without moments, the gap's dE/d ln V was on average 1.0 eV from the measured one and its dE/dP 7 meV per GPa, though a soft crystal's error per GPa can be many times that, and those tests say nothing of a magnet's slopes."}, "notes": ["The remaining notes are on the crystal's structure and ground state.", "r²SCAN+U can choose the wrong magnetic order, or give one to a crystal that really has none.", "With a U, an order of the d orbitals can distort a crystal far more than it really does."], "caution": "Some of these results are doubtful; see the notes after them.", "structure": {"cell": {"a": 9.177, "b": 5.326, "c": 6.467, "beta": 90.49}, "sites": [["Cu", "4i", 0.334, 0, 0.6647], ["Co", "2a", 0, 0, 0], ["F", "2d", 0, 0.5, 0.5], ["F", "4f", 0.25, 0.25, 0.5], ["F", "4i", 0.1714, 0, 0.8357], ["F", "8j", 0.08, 0.2518, 0.1676]], "relaxed_in": "r²SCAN+U (U = 2.3 eV on Co)", "starting_structure": "a calculated one, made by putting other elements into a structure from the Materials Project or the Crystallography Open Database and relaxing it with the learned potential PET-OMat"}, "values": {"gap_slope_with_pressure_meV_per_GPa": 21.0, "gap_slope_with_log_volume_eV": -2.42, "least_direct_gap_slope_with_log_volume_eV": -2.34, "log_moment_slope_with_log_volume": 0.06, "hydrostatic_bulk_modulus_GPa": 115}, "ground_state": {"method": "r²SCAN+U", "program": "dft", "energy_above_hull_meV_per_atom": 36, "band_gap_eV": 1.2, "magnetic_order": "antiferromagnetic"}, "notes_on_the_results": {"notes": ["With 2% less and more volume (steps of 0.02 in ln V), and the shape and atoms relaxed, in the same magnetic order, the pressure changes by +2.40 and −2.21 GPa, which is a bulk modulus of 115 GPa. Each 1% of volume changes a by 0.34%, b by 0.32% and c by 0.34%, and the angles too.", "The r²SCAN+U gap changes by +49 meV when squeezed and by −48 meV when stretched, so dE/d ln V is −2.42 eV and dE/dP is 21.0 meV per GPa.", "The least direct gap changes by +48 meV when squeezed and by −45 meV when stretched, so its dE/d ln V is −2.34 eV and its dE/dP is 20.3 meV per GPa.", "The integral of the spin density's size, which is 0.52 μB per atom, changes by −0.12% when squeezed and by +0.11% when stretched, so d ln m/d ln V is 0.06.", "Its elastic constants didn't settle whether the structure is mechanically stable, and these results are for it with its symmetry kept.", "The remaining notes are on the crystal's structure and ground state.", "The crystal's structure is within 0.1 Å of space group P-3m1.", "The crystal's relaxation began in space group P-3m1 with 12 atoms in the primitive cell, and didn't keep that symmetry.", "The crystal has moments on Cu, which has no U, and in our tests on such compounds the gap in r²SCAN+U was typically a third of HSE06's."]}, "run_times": {"this_property": ["r²SCAN+U relaxation in a fixed cell, 7 runs (24 atoms, 120 k-points, spin-polarised): from 21 s (1 step) to 50 s (5 steps) on 16 vCPUs (AMD EPYC), summing to 4.3 min.", "r²SCAN+U single point with band energies, 3 runs (24 atoms, 120 k-points, spin-polarised): from 20 s (bands at 25 k-points) to 25 s (bands at 33 k-points) on 16 vCPUs (AMD EPYC), summing to 66 s.", "Together these used 87 vCPU-minutes."]}}